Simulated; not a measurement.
{"formula": "Nb2CoPt9", "space_group": "P4/mmm", "property": "relaxed structure and formation energy", "method": {"name": "r²SCAN", "program": "our DFT code", "known_error": "On magnetic metals in our tests, it missed measured formation enthalpies by 0.08 eV per atom and volumes by 2% on average. Its competing phases and elements may have used any of our builds. Put on one zero, their energies agreed within 0.13 meV per atom in nine of ten, but about one magnetic run in fifty ended in another state."}, "notes": ["A learned potential took the relaxation's first steps, and DFT finished it. No distortion of lower symmetry was looked for, except any that an order of spins or orbitals brings, so the crystal may be unstable against one.", "The values with spin–orbit coupling rest on a further run, with no atom moved and the spins started along c. All the others leave it out. In our tests on six compounds, our DFT code and VASP differed by 0.01 eV per atom on average in the coupling's effect on the formation energy.", "The hull is built from a list of measured and predicted phases of these elements, in the same method. Most of those were relaxed by a learned potential and then loosely by DFT, which in a few left the potential's cell as it was.", "In our tests the cohesive energies of 22 transition metals missed by 0.4 eV per atom on average, and a compound carries its elements' errors in proportion.", "The states at the Fermi level are averaged over about 0.1 eV.", "A label such as Pt1 counts that element's sites, in the structure's order.", "The formation energy is relative to bcc Nb, ferromagnetic fcc Co (lower in r²SCAN than its usual form) and fcc Pt.", "Our list of phases has no other structure of this formula, so none was compared.", "r²SCAN puts the magnetic metals Cr, Fe and Co too low in energy beside many of their compounds, so one that has been made can seem unstable, most of all where that element is among its competing phases. In our tests, the formation energies of CoSb, Co₂P, Zr₂Co, HfCo₂, FeGe, FeSi and Cr₃Si lay about 0.1 to 0.2 eV per atom above measured ones, but those of Pt's alloys with Cr or Fe (CrPt₃, FePt, FePt₃ and Fe₃Pt) lay about as far below.", "r²SCAN can give a metal moments that are too large, or that the real one lacks, and can choose the wrong order."], "caution": "Some of these results are doubtful; see the notes after them.", "values": {"formation_energy_eV_per_atom": -0.519, "energy_above_hull_meV_per_atom": 16, "cohesive_energy_eV_per_atom": 6.25, "band_gap_eV": 0.0, "states_at_fermi_level_per_eV_per_atom": 0.35, "unenhanced_sommerfeld_coefficient_mJ_per_K2_per_mol_of_atoms": 0.82, "density_g_per_cm3": 18.08, "volume_Å3_per_atom": 15.31, "magnetic_order": "ferrimagnetic", "kind_of_order_is_decided_in_this_method": true, "net_moment_μB_per_formula_unit": 0.38, "formation_energy_with_spin_orbit_eV_per_atom": -0.499, "band_gap_with_spin_orbit_eV": 0.0, "states_at_fermi_level_with_spin_orbit_per_eV_per_atom": 0.33, "dimensions_of_bonding": 3, "is_polar": false, "nearest_neighbours_Å": {"Nb–Pt": 2.71, "Co–Pt": 2.78, "Pt–Pt": 2.78}, "neighbours": {"Nb": "12 Pt (4 at 2.71, 4 at 2.80 and 4 at 2.86 Å) [cuboctahedron]", "Co": "12 Pt (8 at 2.78 and 4 at 2.80 Å) [cuboctahedron]", "Pt1": "8 Pt at 2.78 Å and 4 Co at 2.80 Å [cuboctahedron]", "Pt2": "8 Pt (4 at 2.78 and 4 at 2.80 Å) and 4 Nb at 2.86 Å [cuboctahedron]", "Pt3": "8 Pt (4 at 2.78 and 4 at 2.79 Å) and 4 Nb at 2.80 Å [cuboctahedron]", "Pt4": "2 Nb at 2.71 Å, 2 Co at 2.78 Å and 8 Pt (2 at 2.78, 2 at 2.79 and 4 at 2.80 Å) [cuboctahedron]"}, "shortest_distances_of_other_pairs_Å": {"Nb–Co": 3.79, "Nb–Nb": 3.96, "Co–Co": 3.96}, "lowest_mixture_of_other_formulas": [{"formula": "NbPt3", "space_group": "Pmmn", "share_of_atoms": 0.6, "formation_energy_eV_per_atom": -0.724, "structure_is_from": "the Materials Project"}, {"formula": "CoPt2", "space_group": "I4/mmm", "share_of_atoms": 0.25, "formation_energy_eV_per_atom": -0.152, "structure_is_from": "Alexandria"}, {"formula": "NbPt8", "space_group": "I4/mmm", "share_of_atoms": 0.15, "formation_energy_eV_per_atom": -0.415, "structure_is_by_analogy": true}], "energy_above_that_mixture_meV_per_atom": 16}, "structure": {"cell": {"a": 3.961, "c": 11.716}, "sites": [["Nb", "2g", 0, 0, 0.3236], ["Co", "1a", 0, 0, 0], ["Pt", "1c", 0.5, 0.5, 0], ["Pt", "2e", 0, 0.5, 0.5], ["Pt", "2h", 0.5, 0.5, 0.334], ["Pt", "4i", 0, 0.5, 0.1662]], "relaxed_in": "r²SCAN", "before_relaxation": {"source": "a calculated one from the Alexandria database", "space_group": "P4/mmm", "cell": {"a": 3.998, "c": 11.736}, "sites": [["Nb", "2g", 0, 0, 0.3236], ["Co", "1a", 0, 0, 0], ["Pt", "1c", 0.5, 0.5, 0], ["Pt", "2e", 0, 0.5, 0.5], ["Pt", "2h", 0.5, 0.5, 0.3332], ["Pt", "4i", 0, 0.5, 0.1649]]}}, "notes_on_the_results": {"notes": ["In its magnetic order, a distortion shifts atoms by up to 0.04 Å, which is averaged out in the structure that is given."]}, "run_times": {"relaxation_and_ground_state": ["The learned potential PET-OMat, first guess at the structure, which DFT may not use (12 atoms): 9 s on 4 vCPUs (AMD EPYC).", "Our DFT code, r²SCAN single point (12 atoms, 50 k-points, spin-polarised): 34 s on 4 vCPUs (Intel Xeon).", "Our DFT code, r²SCAN single point (24 atoms, 128 k-points, spin-polarised, light settings): 46 s on 16 vCPUs (Intel Xeon).", "Our DFT code, r²SCAN relaxation, 4 runs (spin-polarised): from 14 s (12 atoms, 196 k-points, 5 steps) to 2.7 min (24 atoms, 270 k-points, 3 steps) on 16 vCPUs (Intel Xeon), summing to 7.8 min.", "Our DFT code, r²SCAN single point, 2 runs (12 atoms, 256 k-points, light settings): 14 s and 18 s (spin-polarised) on 4 vCPUs (Intel Xeon).", "Our DFT code, r²SCAN single point, 7 runs (spin-polarised): from 12 s (12 atoms, 486 k-points) to 1.9 min (24 atoms, 270 k-points) on 16 vCPUs, summing to 5.3 min.", "Our DFT code, r²SCAN single point with band energies (24 atoms, 270 k-points, bands at 126 k-points, spin-polarised): 3.0 min on 16 vCPUs (Intel Xeon).", "Our DFT code, r²SCAN single point with density of states (24 atoms, 48 k-points, 384-point k-mesh for the density of states, spin-polarised): 83 s on 16 vCPUs (Intel Xeon).", "Our DFT code, r²SCAN+SOC single point with density of states (24 atoms, 48 k-points, 384-point k-mesh for the density of states): 4.0 min on 16 vCPUs (Intel Xeon).", "Together these used 6.0 vCPU-hours."]}}